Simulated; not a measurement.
{"material": "I4₁/amd Sn(100) on Pm-3m ThTe(110)", "family": "joints between two conductors", "design": {"substrate": "ThTe", "film": "Sn", "fit": 1}, "method": "One abrupt interface between two stoichiometric slabs in vacuum, at 0 K, with the film strained to the substrate. Indices are on the axes of each space group's standard setting. Each crystal was relaxed beforehand in r²SCAN+rVV10 in VASP. The learned potential PET-MAD ranked its faces and endings, and with D3 chose the arrangement, and but for magnetic metals and some other magnets set the film's thinning and inner displacements and each slab's far face, which DFT holds as they are. r²SCAN+rVV10 in our DFT code (PAW, 480 eV, dipole correction) relaxed up to 6 Å on each side of the interface, and the same atoms of each slab alone, for up to three pairs of endings. The values are those of the pair with the highest work of separation less the cost of its two cuts, which is the potential's less what the bare slabs gain in DFT.", "check_against_measurements": {"summary": "The works were compared with published values for 30 pairs. The 6 pairs of solid elements, whose values rest on estimated surface energies, were 0.27 J/m² off (root mean square), but the 24 of a metal on a carbide, nitride or boride, mostly measured as liquid drops and then raised by 28% (the median by which the solid metals' calculated surface energies exceed their liquids' measured surface tensions), were 1.3 J/m² too high on average, and their differences hardly beat predicting none (1.15 against 1.26 J/m²). The work functions of 41 faces, nearly all of elements, were 0.31 eV off, and 0.11 eV too low on average. Works between other compounds, and the distance, are unchecked. About a fifth of the library was added after this comparison: most of its magnets, ordered alloys and semimetals, every crystal of over 24 atoms, and those with Pr, Nd or a noble gas.", "properties": {"work of separation": {"bar": "missed, with an error in a change of 1.18 J/m², against a bar of 0.45 and 1.44 for predicting no change", "least_change_taken_as_resolved": "1.45 J/m²"}, "contact potential": {"bar": "missed, with an error in a change of 0.41 eV, against a bar of 0.30 and 0.82 for predicting no change", "least_change_taken_as_resolved": "0.45 eV"}}}, "warnings": ["Nothing tests how far the two crystals would react in time, or whether this interface could be grown. Other faces, endings or oxygen contents can give very different values."], "caution": "Some of these results are doubtful; see the notes after them.", "substrate": {"formula": "ThTe", "space_group": "Pm-3m", "lattice_lengths_A": [3.852, 3.852, 3.852], "face": "(110)", "cells_in_the_ending": 1, "outer_planes_before_relaxing": "ThTe, ThTe at 2.7 Å", "on_the_relaxed_bare_face": "each element's outermost atom lies at a depth of 0.0 Å for Te and 0.3 Å for Th", "bare_work_function_eV": 2.61}, "film": {"formula": "Sn", "space_group": "I4_1/amd", "lattice_lengths_A": [5.836, 5.836, 3.185], "face": "(100)", "cells_in_the_ending": 1, "outer_planes_before_relaxing": "Sn₂, Sn₂ at 2.9 Å", "note": "The lattice lengths are the unstrained crystal's, and the bare levels the strained film's.", "bare_work_function_eV": 4.09}, "fit": "6 cells of Sn(100) on 5 of ThTe(110), with [001] along [1-1-2], in 104.9 Å² and 98 atoms; the film is strained by −1.3% and −4.7% in the plane and +2.5% along its normal", "values": {"work_of_separation_J_per_m2": 1.57, "shortest_distance_across_A": 3.17, "contact_potential_eV": 1.49}, "standard_errors": {}, "definitions": {"work_of_separation_J_per_m2": "The energy to part the interface into two relaxed slabs, with the film still strained.", "shortest_distance_across_A": "The shortest distance between an atom of the substrate and one of the film.", "contact_potential_eV": "The film's work function less the substrate's, on the bare faces that join."}, "search": ["the learned potential PET-MAD, with D3's dispersion, relaxed 32 placings, and has a work of separation of 1.37 J/m² for this one", "ThTe ends, before relaxing and in one cell of its face, in ThTe, ThTe at 2.7 Å", "Sn ends, before relaxing and in one cell of its face, in Sn₂, Sn₂ at 2.9 Å"], "other_endings": [], "bonding": "shortest distance across 3.17 Å (Sn–Th, the film's atom first); contacts within 1.17 times their covalent radii and 0.7 Å of both atoms' shortest: Sn–Th 15.2 per nm² at 3.17–3.88 Å", "structure": {"cell_A": [[-7.704, 5.448, 0.0], [-3.852, -10.895, 0.0], [0.0, 0.0, 36.0]], "symbols": "Th Te Th Te Th Te Th Te Th Te Th Te Th Te Th Te Th Te Th Te Th Te Th Te Th Te Th Te Th Te Th Te Th Te Th Te Th Te Th Te Th Te Th Te Th Te Th Te Th Te Sn Sn Sn Sn Sn Sn Sn Sn Sn Sn Sn Sn Sn Sn Sn Sn Sn Sn Sn Sn Sn Sn Sn Sn Sn Sn Sn Sn Sn Sn Sn Sn Sn Sn Sn Sn Sn Sn Sn Sn Sn Sn Sn Sn Sn Sn Sn Sn", "substrate_atoms": 50, "positions_from_the_learned_potential_A": [[-7.72, -5.44, 6.85], [-5.79, -2.72, 6.51], [-7.71, -2.72, 9.33], [-5.78, -5.45, 9.39], [-7.7, -5.45, 12.07], [-5.78, -2.72, 12.07], [-7.68, -2.72, 14.71], [-5.76, -5.45, 14.75], [-7.63, -5.48, 17.51], [-5.75, -2.72, 17.29], [-7.72, 0.01, 6.85], [-5.79, 2.73, 6.51], [-7.71, 2.73, 9.33], [-5.78, 0.0, 9.39], [-7.7, 0.0, 12.07], [-5.78, 2.72, 12.07], [-7.72, 2.71, 14.75], [-5.78, 0.0, 14.82], [-7.73, -0.1, 17.86], [-5.81, 2.73, 17.36], [-3.87, -5.44, 6.85], [-1.94, -2.72, 6.51], [-3.86, -2.72, 9.33], [-1.93, -5.45, 9.39], [-3.85, -5.45, 12.07], [-1.93, -2.72, 12.07], [-3.82, -2.73, 14.75], [-1.93, -5.44, 14.83], [-3.94, -5.51, 17.65], [-1.91, -2.74, 17.39], [-3.87, 0.01, 6.85], [-5.79, -8.16, 6.51], [-3.86, 2.73, 9.33], [-1.93, 0.0, 9.39], [-3.85, 0.0, 12.07], [-5.78, -8.17, 12.07], [-3.89, 2.71, 14.73], [-1.91, -0.02, 14.81], [-3.79, 0.05, 17.68], [-5.79, -8.19, 17.23], [-0.01, 0.01, 6.85], [-9.64, -2.72, 6.51], [-3.86, -8.17, 9.33], [-9.64, -5.45, 9.39], [0.0, 0.0, 12.07], [-9.63, -2.72, 12.07], [-3.84, -8.18, 14.72], [-9.62, -5.46, 14.8], [-3.8, -10.73, 17.77], [-9.59, -2.72, 17.28], [-7.59, 1.2, 29.48], [-7.49, 4.54, 29.49], [-7.28, 4.39, 26.5], [-7.8, 1.35, 26.5], [-7.6, 1.23, 23.54], [-7.48, 4.52, 23.55], [-7.3, 4.29, 20.67], [-7.76, 1.47, 20.67], [-10.8, -3.34, 29.48], [-2.99, -5.45, 29.49], [-2.78, -5.6, 26.5], [-3.3, -8.64, 26.5], [-3.17, -8.74, 23.47], [-2.93, -5.48, 23.48], [-2.53, -5.6, 20.49], [-3.43, -8.55, 20.45], [-5.02, -0.61, 29.48], [-4.92, 2.72, 29.49], [-4.71, 2.57, 26.5], [-5.23, -0.47, 26.5], [-5.07, -0.59, 23.45], [-4.86, 2.7, 23.52], [-4.57, 2.56, 20.52], [-5.4, -0.42, 20.43], [-8.23, -5.15, 29.48], [-8.13, -1.82, 29.49], [-7.92, -1.97, 26.5], [-8.44, -5.01, 26.5], [-8.3, -5.12, 23.48], [-8.08, -1.86, 23.48], [-7.88, -2.12, 20.53], [-8.65, -5.01, 20.51], [-2.45, -2.43, 29.48], [-2.35, 0.91, 29.49], [-2.14, 0.76, 26.5], [-2.66, -2.28, 26.5], [-2.51, -2.4, 23.57], [-2.32, 0.88, 23.45], [-2.08, 0.66, 20.42], [-2.77, -2.27, 20.59], [-5.66, -6.97, 29.48], [-5.56, -3.63, 29.49], [-5.35, -3.78, 26.5], [-5.87, -6.82, 26.5], [-5.71, -6.9, 23.46], [-5.52, -3.68, 23.52], [-5.32, -3.81, 20.52], [-5.88, -6.71, 20.38]], "relaxed_positions_A": [[-7.72, -5.44, 6.85], [-5.79, -2.72, 6.51], [-7.71, -2.72, 9.33], [-5.78, -5.45, 9.39], [-7.7, -5.45, 12.07], [-5.78, -2.72, 12.07], [-7.7, -2.72, 14.77], [-5.78, -5.44, 14.75], [-7.64, -5.49, 17.54], [-5.78, -2.71, 17.35], [-7.72, 0.01, 6.85], [-5.79, 2.73, 6.51], [-7.71, 2.73, 9.33], [-5.78, 0.0, 9.39], [-7.7, 0.0, 12.07], [-5.78, 2.72, 12.07], [-7.7, 2.72, 14.81], [-5.78, 0.0, 14.82], [-7.76, -0.08, 17.86], [-5.78, 2.71, 17.41], [-3.87, -5.44, 6.85], [-1.94, -2.72, 6.51], [-3.86, -2.72, 9.33], [-1.93, -5.45, 9.39], [-3.85, -5.45, 12.07], [-1.93, -2.72, 12.07], [-3.84, -2.72, 14.82], [-1.93, -5.44, 14.83], [-3.98, -5.46, 17.67], [-1.91, -2.73, 17.43], [-3.87, 0.01, 6.85], [-5.79, -8.16, 6.51], [-3.86, 2.73, 9.33], [-1.93, 0.0, 9.39], [-3.85, 0.0, 12.07], [-5.78, -8.17, 12.07], [-3.86, 2.7, 14.78], [-1.91, -0.02, 14.81], [-3.79, 0.02, 17.7], [-5.77, -8.2, 17.3], [-0.01, 0.01, 6.85], [-9.64, -2.72, 6.51], [-3.86, -8.17, 9.33], [-9.64, -5.45, 9.39], [0.0, 0.0, 12.07], [-9.63, -2.72, 12.07], [-3.84, -8.17, 14.76], [-9.63, -5.45, 14.81], [-3.75, -10.77, 17.79], [-9.61, -2.71, 17.34], [-7.62, 1.22, 29.39], [-7.52, 4.55, 29.39], [-7.31, 4.4, 26.41], [-7.82, 1.36, 26.4], [-7.64, 1.23, 23.5], [-7.48, 4.54, 23.5], [-7.27, 4.24, 20.69], [-7.81, 1.48, 20.68], [-10.83, -3.32, 29.39], [-3.02, -5.44, 29.39], [-2.81, -5.58, 26.41], [-3.33, -8.62, 26.4], [-3.24, -8.71, 23.42], [-2.92, -5.46, 23.36], [-2.52, -5.63, 20.47], [-3.49, -8.51, 20.51], [-5.05, -0.6, 29.39], [-4.95, 2.74, 29.39], [-4.74, 2.59, 26.41], [-5.25, -0.45, 26.4], [-5.11, -0.58, 23.34], [-4.86, 2.7, 23.49], [-4.56, 2.54, 20.6], [-5.43, -0.4, 20.43], [-8.26, -5.14, 29.39], [-8.16, -1.8, 29.39], [-7.95, -1.95, 26.41], [-8.46, -4.99, 26.4], [-8.37, -5.11, 23.36], [-8.09, -1.86, 23.43], [-7.87, -2.11, 20.54], [-8.74, -4.92, 20.46], [-2.48, -2.41, 29.39], [-2.38, 0.92, 29.39], [-2.17, 0.77, 26.41], [-2.69, -2.27, 26.4], [-2.54, -2.37, 23.54], [-2.34, 0.89, 23.33], [-2.06, 0.65, 20.41], [-2.74, -2.26, 20.66], [-5.69, -6.95, 29.39], [-5.59, -3.62, 29.39], [-5.38, -3.77, 26.41], [-5.9, -6.81, 26.4], [-5.75, -6.85, 23.35], [-5.53, -3.69, 23.49], [-5.27, -3.73, 20.59], [-5.95, -6.65, 20.4]], "largest_force_eV_per_A": 0.042}, "notes_on_the_results": {"warnings": ["In the joined cell, through much of the slab of Sn, some distances between neighbours have changed by about 0.4 Å beyond any strain, so it may no longer have the structure that is named."]}, "run_times": ["structure search with the learned potential PET-MAD and D3 (98 atoms): 127 s on 16 vCPUs (AMD EPYC).", "r²SCAN+rVV10 relaxation of a slab in our DFT code, 3 runs (48 to 98 atoms): 56 to 623 s each on 16 vCPUs (AMD EPYC, Intel Xeon).", "r²SCAN+rVV10 single point of a slab in our DFT code, 3 runs (48 to 98 atoms): 36 to 587 s each on 16 vCPUs (AMD EPYC, Intel Xeon)."]}